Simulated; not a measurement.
{"formula": "ZrTiMoO6", "space_group": "Pc", "property": "electronic permittivity and Born charges", "method": {"name": "HSE06 perturbation theory, with the ions held, on the structure from r²SCAN+U (U = 1.4 eV on Ti and 2.7 eV on Mo), in its magnetic order", "program": "dft", "known_error": "In our tests of HSE06 on 15 magnetic insulators, beside four in which it gave no value or didn't finish, the electronic permittivity was typically 6% from the measured one, and no crystal's mean error was much over 10%, except in two compounds of Eu, whose values were 20 and 51% too high, but no tested crystal had a moment on a 4d or 5d metal."}, "notes": ["The indices and the reflectance, at normal incidence, hold well below the gap and above the vibrations, and the polarisability is by Clausius and Mossotti's relation. A single permittivity is a mean over directions, and the single index and the reflectance follow from the mean electronic permittivity. The principal indices are listed lowest first, and the birefringence is their spread.", "Tensors have x along a and y in the plane of a and b, and a Born tensor is that of the atom at its site's listed position, with a row for each direction of the field. An element's sites are numbered in the structure's order.", "The structure's stability wasn't tested in HSE06.", "The remaining notes are on the crystal's structure and ground state.", "The gap in r²SCAN+U may be too narrow, but a U on Mo or W can also open a gap in a crystal that is really a metal.", "r²SCAN+U can choose the wrong magnetic order, or give one to a crystal that really has none.", "With a U, an order of the d orbitals can distort a crystal far more than it really does."], "caution": "Some of these results are doubtful; see the notes after them.", "structure": {"cell": {"a": 4.721, "b": 4.727, "c": 10.459, "beta": 116.15}, "sites": [["Zr", "2a", 0, 0.2488, 0], ["Ti", "2a", 0.3245, 0.2521, 0.3345], ["Mo", "2a", 0.6658, 0.2478, 0.6679], ["O", "2a", 0.0399, 0.0386, 0.8341], ["O", "2a", 0.3046, 0.4444, 0.4929], ["O", "2a", 0.3718, 0.0534, 0.1754], ["O", "2a", 0.6278, 0.4473, 0.8291], ["O", "2a", 0.6852, 0.069, 0.4979], ["O", "2a", 0.979, 0.447, 0.1764]], "relaxed_in": "r²SCAN+U (U = 1.4 eV on Ti and 2.7 eV on Mo)", "starting_structure": "a calculated one from the Alexandria database"}, "values": {"electronic_permittivity": 5.84, "refractive_index": 2.42, "principal_refractive_indices": [2.362, 2.39, 2.495], "birefringence": 0.133, "reflectance_below_the_gap": 0.172, "electronic_polarisability_Å3_per_formula_unit": 15.4, "electronic_permittivity_tensor": [[5.61, 0, -0.14], [0, 5.71, 0], [-0.14, 0, 6.2]], "born_charges_e": [{"site": "Zr", "mean": 6.11, "tensor": [[5.78, 0.69, -0.22], [0.72, 5.83, 0.3], [-0.21, -0.29, 6.73]]}, {"site": "Ti", "mean": 6.26, "tensor": [[5.88, 0.8, -0.19], [0.79, 6.04, 0.23], [-0.1, -0.12, 6.85]]}, {"site": "Mo", "mean": 5.38, "tensor": [[5.18, 1.21, -0.62], [1.22, 5.2, 0.54], [-0.69, 0.72, 5.77]]}, {"site": "O1", "mean": -2.85, "tensor": [[-2.83, 1.7, 0.2], [1.77, -3.01, -0.25], [-0.05, 0.03, -2.73]]}, {"site": "O2", "mean": -2.92, "tensor": [[-2.55, 1.4, 0.13], [1.59, -2.85, -0.24], [0.26, -0.26, -3.36]]}, {"site": "O3", "mean": -3.01, "tensor": [[-2.98, 1.78, 0.4], [1.73, -2.97, -0.2], [0.14, 0.02, -3.09]]}, {"site": "O4", "mean": -2.94, "tensor": [[-2.82, 1.46, 0.25], [1.43, -2.75, -0.31], [0.39, -0.41, -3.24]]}, {"site": "O5", "mean": -3.0, "tensor": [[-2.76, 1.35, 0.16], [1.22, -2.55, -0.16], [0.35, -0.33, -3.7]]}, {"site": "O6", "mean": -3.03, "tensor": [[-2.91, 1.67, -0.11], [1.74, -2.94, 0.33], [-0.08, 0.23, -3.23]]}]}, "ground_state": {"method": "r²SCAN+U", "program": "dft", "energy_above_hull_meV_per_atom": 61, "magnetic_order": "ferromagnetic", "kind_of_order_is_decided_in_this_method": false}, "notes_on_the_results": {"notes": ["Where the gap without exact exchange is narrow or closed, as it is here, HSE06's electronic permittivity can be far off.", "The remaining notes are on the crystal's structure and ground state.", "The crystal's relaxation began in space group P4_2nm with 18 atoms in the primitive cell, and didn't keep that symmetry.", "The gap depends on the magnetic order: on the k-points of the final runs in r²SCAN+U, an order with opposed spins at +1.4 meV per Mo has a gap about 0.4 eV wider than the given order's."]}, "run_times": {"this_property": ["HSE06 single point (18 atoms, 40 k-points, spin-polarised): 4.4 min on 16 vCPUs (Intel Xeon).", "HSE06 DFPT permittivity and Born charges with their ground state (18 atoms, 40 k-points, further k-points of its own for the field's response, spin-polarised): 11 min on 32 vCPUs (Intel Xeon).", "Together these used 6.8 vCPU-hours."]}}